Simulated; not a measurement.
{"formula": "LiBF4·H2O", "space_group": "Pnna", "property": "spin–orbit splittings at the band edges", "method": {"name": "r²SCAN with spin–orbit coupling", "program": "dft", "known_error": "In our tests on 11 semiconductors with no atom heavier than tellurium, r²SCAN's split-off energies were typically 5% under the measured ones (in Carrier and Wei, arXiv:cond-mat/0403409), while its gaps are usually too narrow, and its spin splittings have had only one test against measurement (Sakano et al., arXiv:1205.3005)."}, "notes": ["The bands, and so the gap, were made self-consistent with spin–orbit coupling, with no atom moved.", "The crystal has an inversion, which with time reversal keeps every level twofold, so no band's spins are split.", "The remaining notes are on the crystal's structure and ground state.", "The gap in r²SCAN is typically 20 to 30% too narrow, by our tests."], "structure": {"cell": {"a": 10.081, "b": 13.215, "c": 5.045}, "sites": [["Li", "4c", 0.25, 0, 0.0344], ["Li", "4d", 0.1315, 0.25, 0.25], ["H", "8e", 0.0314, 0.0999, 0.0305], ["H", "8e", 0.1234, 0.1465, 0.8222], ["B", "8e", 0.1284, 0.6252, 0.982], ["O", "8e", 0.1213, 0.1239, 0.0046], ["F", "8e", 0.0144, 0.6854, 0.9909], ["F", "8e", 0.127, 0.5573, 0.1945], ["F", "8e", 0.1302, 0.5713, 0.7416], ["F", "8e", 0.2419, 0.6862, 0.9959]], "relaxed_in": "r²SCAN", "starting_structure": "a calculated one from the Materials Project"}, "values": {"r²SCAN_gap_without_the_coupling_eV": 8.04, "r²SCAN_gap_with_the_coupling_eV": 8.04, "valence_top_at": "Γ", "conduction_bottom_at": "Γ", "valence_spin_splitting_meV": 0, "valence_spin_splitting_coefficient_α_eV_Å": 0, "conduction_spin_splitting_meV": 0, "conduction_spin_splitting_coefficient_α_eV_Å": 0}, "ground_state": {"method": "r²SCAN", "program": "dft", "energy_above_hull_meV_per_atom": 0, "magnetic_order": "none"}, "notes_on_the_results": {"notes": ["Without the coupling, neither edge is a threefold level that lies clear of the other bands, so no split-off energy is given."]}, "run_times": {"this_property": ["r²SCAN+SOC single point with band energies (72 atoms, 16 k-points, with a search for the band edges over many further k-points): 41 s on 16 vCPUs (AMD EPYC)."]}}